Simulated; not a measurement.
{"formula": "Li9Al4Sn5", "space_group": "P-3m1", "property": "surface energy and work function", "of": {"face": "(1 0 -1 1)", "terminations": ["Sn, with Li at 0.19 Å beneath it as cut", "Li, with Li at 0.20 Å and LiSn at 0.53 Å beneath it as cut"]}, "method": {"name": "r²SCAN on a slab", "program": "dft", "known_error": "In our r²SCAN tests, work functions were 0.2 eV too low on average and up to 0.7 (37 faces of 16 crystals), and five elements' mean surface energies within 21% of measurement; compounds' are untested."}, "notes": ["The surface stress is rough: in our test on one face of a metal, it went from 0.8 to 1.9 N/m with the mesh and the thickness.", "The slab's two sides differ, so its energy and stress are their means, and any pair of numbers is in the order of the terminations.", "The slab is bare and stoichiometric. A learned potential (PET-OMat) chose its cut and starting positions, from which r²SCAN relaxed it, with its middle held. A reconstruction may have been missed, and no other thickness was tried.", "The values leave out spin–orbit coupling."], "values": {"mean_surface_energy_J_per_m2": 0.54, "work_function_eV": [3.98, 3.47], "mean_tensile_surface_stress_averaged_over_directions_N_per_m": 1.7, "outer_atoms_move_out_from_slab_middle_A": [{"Sn": -0.15}, {"Li": -0.02}]}, "structure": {"cell": {"a": 4.646, "c": 18.578}, "sites": [["Li", "1a", 0, 0, 0], ["Li", "2c", 0, 0, 0.1627], ["Li", "2d", "1/3", "2/3", 0.2334], ["Li", "2d", "1/3", "2/3", 0.4112], ["Li", "2d", "1/3", "2/3", 0.5548], ["Al", "2c", 0, 0, 0.3421], ["Al", "2d", "1/3", "2/3", 0.0612], ["Sn", "1b", 0, 0, 0.5], ["Sn", "2d", "1/3", "2/3", 0.7142], ["Sn", "2d", "1/3", "2/3", 0.9067]], "relaxed_in": "r²SCAN", "starting_structure": "a calculated one from the Open Quantum Materials Database", "slab": {"atoms": 54, "thickness_A": 11.8, "surface_cell": {"a": 4.65, "b": 19.15, "gamma": 83.0}}}, "ground_state": {"method": "r²SCAN", "program": "dft", "energy_above_hull_meV_per_atom": 112, "magnetic_order": "none"}, "notes_on_the_results": {"notes": ["The cut breaks 20.4 Li–Sn (2.85 to 3.53 Å), 12.5 Li–Al (2.91 to 3.36 Å), 7.9 Li–Li (2.76 to 3.02 Å), 5.7 Al–Sn (2.75 to 2.88 Å) and 1.1 Sn–Sn (3.58 Å) bonds per nm², for the two new faces together.", "Another cut of this face gives 0.5 J/m², as the mean of its two sides.", "Another cut of this face gives 0.47 J/m²."]}, "run_times": {"this_property": ["The learned potential PET-OMat, first guess at the structure, which DFT may not use (18 atoms): 10 s on 4 vCPUs (Intel Xeon).", "The learned potential PET-OMat, screening and relaxations of candidate slabs, 4 runs: from 2.7 min (at most 112 atoms, 1 face) to 10 min (at most 112 atoms, 13 faces) on 16 vCPUs (AMD EPYC), summing to 19 min.", "r²SCAN relaxation in a fixed cell, 6 runs (cell with vacuum): from 21 s (18 atoms, 64 k-points, 5 steps) to 8.2 min (108 atoms, 8 k-points, 11 steps) on 16 vCPUs, summing to 18 min.", "r²SCAN single point, 11 runs: from 13 s (18 atoms, 144 k-points, cell with vacuum) to 3.2 min (108 atoms, 18 k-points, cell with vacuum) on 16 vCPUs, summing to 13 min.", "Together these used 14 vCPU-hours.", "These runs were for 6 cuts of its faces together."]}}